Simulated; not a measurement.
{"film": "HfSi", "face": "HfSi(210)", "precursor": "Hf(CH3O)(MeCp)2(CH3)", "co_reactants": ["SiH3N(CH3)2"], "abbreviations": {"MeCpH": "1-methylcyclopentadiene, C6H8", "MeCp": "methylcyclopentadienyl, C6H7"}, "about": "A calculated cycle of thermal atomic layer deposition (ALD), in growth on one face of the film itself, so it says nothing of nucleation on another material. Its values are calculated, and use a measurement only where they say so. The precursor and the process may never have been tried, and volatility wasn't calculated. * marks an adsorbed species, (g) a gas and (s) a solid. Formulas show which atoms are joined, and no multiple bonds.", "caveat": "In rev-vdW-DF2's tests of this slab with Cl, CO and an adatom, a finer k-mesh than the energies' moved an energy of adsorption by up to 0.004 eV (0.2%), a wider cell (where the site was the same) by 0.009 eV (0.5%), and more held layers by 0.07 eV (4.1%), where the percentages are of those energies' mean size.", "series": ["Thermal ALD on HfSi(210) with SiH3N(CH3)2, in which the metal's precursor changes", "Thermal ALD on HfSi(210) from Hf(CH3O)(MeCp)2(CH3), in which the co-reactant changes", "Thermal ALD from Hf(CH3O)(MeCp)2(CH3) and SiH3N(CH3)2, in which the film or its face changes"], "conditions": "Hf(CH3O)(MeCp)2(CH3) at 10 Pa for 2 s, then SiH3N(CH3)2 at 100 Pa for 10 s, each followed by 5 s in vacuum.", "method": {"slab": "The slab was cut from the crystal at rev-vdW-DF2's lattice (a = 6.878, b = 3.778, c = 5.234 Å), and is 6.0 Å thick, with its lowest 42% of atoms held and Si outermost. In rev-vdW-DF2 it had the lowest surface energy of 39 endings of 9 low-index faces that aren't polar, each in its smallest cell, at chemical potentials midway between those of the film's equilibria with its two neighbouring solids.", "dft": "Plane-wave PAW DFT in our DFT code. Each adsorbed fragment and each step was calculated alone on a slab about 11 to 14 Å wide. Learned potentials proposed poses and paths, and rev-vdW-DF2 gave the structures and the adsorbates' harmonic vibrations. r²SCAN+rVV10, optB88-vdW and RPBE are single points on those. optB88-vdW is close kin to rev-vdW-DF2, so their agreement shows little. RPBE has no dispersion, and can leave a molecule unbound on those structures, which acts as a false barrier to its landing, so its kinetics means little for bulky precursors.", "network": "The steps were listed by rule: the loss of each ligand, the scissions of small fragments, chosen transfers of H and of ligands, and the ways to volatile products. A step outside that list may be faster. A metal complex or silane that any of our cycles doses is taken only in the pose in which it lands, even where a step makes it on the face. Some have a form that is lower by 0.2 to about 2 eV, so such a step can be far too slow. A larger ligand breaks down only by the one or two routes that a rough search with the learned potential PET-MAD found easiest, and takes H in one order. That choice matters: for one Ru precursor, adding other cycles' carbon fragments cut the growth 7 to 600 times, and the precursor's own deposition thousands of times.", "rates": "Harmonic transition-state theory, on the adsorbates' own modes less a saddle's lowest, with those under 50 cm⁻¹ raised to that, and ideal gases with their full entropy. There's no tunnelling, and equivalent paths count once. Diffusion and a molecule's landing in its adsorbed state are assumed to have no barrier. An atom joins or leaves a solid, with no barrier, as a bare adatom. On a flat face a lone one usually lies well above the solid, so the last ligand may leave more easily at a real step or island. A metal atom can also do so with one of the face's O, as at a kink, and in a further run with one halogen. Either can give etching, which may or may not be real. Where DFT's layers of a compound film's own elements, or of Al or Zn, gather into islands, atoms also pass straight between those and the solids, which can speed etching as well as growth, though a step's values are a lone adatom's. Other atoms first have to leave theirs.", "simulation": "Our own mean-field rate equations, with 15 sites a nm² and nothing fitted to measurements, ran from the clean face for up to 100 cycles. Residues can go on building up for thousands, so even a growth that isn't marked as still changing may later fall, or stop. By-products never return, one with a metal, Si or B but no C or H leaves no faster than its vapour pressure in that functional allows (where it isn't also a reactant, and the calculated solids and 100 Pa of O2 can make it up; RPBE's is often many powers of ten above the others', and can give false etching), and the face keeps its structure. In a cycle, residues stay on top and block the face, and a solid that their chemical potentials favour is only noted. The precursor was also run by itself, on the steps that all its cycles on this face share, and once more with its metal's carbides, nitrides, oxides and phosphides free to grow and one atomic layer of the film within reach. Any carbon of its own can also become graphite, with no barrier, in a third such run, and in no other. In those three its own O, and its N except on a nitride, are crowded as its other fragments are. No other solid has a surface of its own, so the model can miss the growth of an oxide that ends a real window. The cycles ended sooner only where they repeated exactly, or were very slow to integrate. Any others are marked as still changing if their deposit varied by over 5% plus 0.005 atoms a nm² in the last 30, unless they swing. A swing's mean can depend on the time steps. The metal and each calculated compound of the film's two elements can grow, with no barrier to nucleation or to mixing, though a bare metal atom reaches a compound only through its pure solid, and one atomic layer of the earlier film can react in each cycle, or in the whole of a reactant's run by itself. Many windows rest on that depth. Si or B that nothing takes up stays adsorbed, so its dose limits itself by assumption. Bare foreign adatoms that are under 1e-20 a site name no solid, unless the face also holds islands of them, or bare carbon chains.", "crowding": "A fragment's binding weakens as in DFT's layers of it, or of one with the same two or more atoms other than H, and steeply beyond the densest, which a small cell can make too sharp for a large ligand. Any other, and NH3, is raised by the layer's spreading pressure times its van der Waals footprint, and if it's volatile by at most its binding. Any attraction in DFT's layers is left out, unless single atoms gather into islands. A gas with a calculated vapour pressure counts as volatile above 1e-4 Pa, a sharp switch that can itself start or stop the growth. Only this cycle's own layers lend their curves, so another cycle on this face may crowd the same fragment differently. A molecule that may lie on top of the layer takes almost no room, so one that evaporates slowly can pile up past a layer. A metal complex's saddle is raised as its reactants are, and any other by the mean of its two sides. There are no hydrogen bonds between unlike species, so NH3 and H2O are hindered too much. In 5678 of our rev-vdW-DF2 calculations of a fragment or a saddle in a layer of another, made after this rule was chosen, the mean rise was 0.52 eV, and 0.80 eV by this rule, whose mean error was 0.50 eV (77% of the rises' mean size). 40% of those layers were of O, CO, Cl or F, and 75% on pure metals. A full layer can jam, since a step's products need their whole size in it, which can give a false lack of growth. Growth can be very sensitive to those sizes: making one residue 7% smaller cut one cycle's a hundredfold, and giving fragments that differ only in H their own sizes, in place of one, moved some onsets by over 200 K, in several functionals alike. The model also assumes that H crowds only H, that bare metal atoms crowd only each other, that a co-reactant's own O, N, halogen, Si, B, Al or Zn species crowd only each other (but for O beside a halide or oxide precursor), and that all the rest crowd each other. In DFT's layers those groups do crowd each other. The assumption stands in for a real layer's defects and for reactions on top of it, so the groups' amounts can add up to more than a real face holds. One further run has a single group. Where a layer was calculated in two cells, and its lone fragment binds more strongly in the wider one than in the narrower, that gain is left out, as is any smaller repulsion."}, "checks_against_measurements": ["This model missed our pass mark against published processes (70% of each outcome right, and temperatures within 50 K, better than guessing their median and 75% in order). So did an earlier version, whose cases guided its changes. It ran at its own doses, on flat faces, and is fitted to no case, but wasn't built blind to any. Growth counted, self-limited or not, at any temperature that the paper tried, unless one foreign solid stayed favoured. The figures are rev-vdW-DF2's. Its new cases are too few for a pass. Of 6 processes that grew the metal, it grew it in 3, but all of those are just old cases with one more dose. In 6 that grew an oxide or a nitride, it grew no metal, but nothing else either. For 7 precursors, its temperatures of decomposition were a mean 219 K from the published ones (42% of the absolute temperature; +162 K with its sign), or 120 K (23%; +40 K) if their carbon can become graphite, against 85 K for guessing their median. Many of the published ones are only upper bounds, and one is disputed. On the old cases, which are no test of the changes, it grew the metal in 19 of the 24 that did (RPBE in 4, and rev-vdW-DF2 in 2 if every adsorbate crowds every other), and wrongly in 3 of the 11 that didn't. It was off by 78 K (16%; +58 K) in 18 lowest reported temperatures of growth, against 47 K for guessing, and by 267 K (50%; +255 K) in 8 of decomposition, or 126 K (24%; +37 K) with graphite, against 86 K. Temperatures outside 50 to 650 °C count as those ends, and without graphite 9 of the 15 precursors didn't decompose below 650 °C. Most of the processes that grew the metal burn the ligands of Ru, Rh or Ir, and none confirms the model's growth from a chloride, or of a silicide or an aluminide.", "The model also missed our pass mark on published processes for Co, Cu, Ni, Pt, W and four nitrides, with no silicide or aluminide among them. They were listed beforehand, but the model was then changed after runs on closely related cycles, and a few weren't calculated. In rev-vdW-DF2 it grew the metal in 13 of 15 that did (7 if every adsorbate crowds every other, and 4 in RPBE), though two of those were only a Cu precursor's own decomposition. The count stayed at 13 until more of nitrogen's steps were added, which made it 14, but that came after these results had been seen, so the gain is no test. It grew the metal in just 2 of 12 more that had been set aside as poorer tests. It grew a conducting nitride in 2 of 10 that did, and only from 450 °C. Of 28 that gave an oxide, another nitride or nothing, it wrongly grew the conductor in 11 (4 with that crowding), and nothing in 14. With O₂ or O₃ as the only co-reactant, all 12 processes of Co, Cu, Ni and W really gave oxides, but it gave the metal in 7. It was off by a mean 122 K (23% of the absolute temperature; +89 K with its sign) in 11 lowest reported temperatures of growth, most of all on the nitrides, against 79 K for guessing their median. In 11 temperatures of decomposition, many only bounds and none on Cu or Ni, it was off by 264 K (51%; +264 K), or 135 K (26%; +84 K) with graphite, against 66 K. Those figures count as 650 °C the 2 that didn't grow below that, and the 7 that didn't decompose (1 with graphite).", "Against the tabulated enthalpies of 26 whole reactions of 12 precursors (halides, carbonyls and RuO₄), for each molecule of precursor, the mean absolute error was 1.57 eV (47% of the mean size) in rev-vdW-DF2, 1.59 (47%) in r²SCAN+rVV10, 1.94 (57%) in optB88-vdW and 1.76 (52%) in RPBE. Every one was too far uphill in every method, so the methods' spread doesn't show this error. VASP repeated three of them in all but RPBE, and was a further 0.05 to 0.36 eV uphill (2% to 13% of the error). In rev-vdW-DF2, 93 differences between them of over 0.3 eV (5.1 on average) were 15% off, and 95% had the right sign. So rev-vdW-DF2 missed our pass mark (0.5 eV and 15%). For 3 that burn two precursors' ligands, the mean absolute error was 5.53 eV (8.9% of the mean size) in rev-vdW-DF2, 4.46 (7.1%) in r²SCAN+rVV10, 5.67 (9.1%) in optB88-vdW and 4.88 (7.8%) in RPBE. So rev-vdW-DF2 missed our pass mark (the same).", "Against 15 barriers of small molecules on Ru, Rh, Ir and NiAl, derived from measurements (three are those of functionals that match molecular beams, one of them RPBE), the mean absolute error was 0.41 eV (46% of the mean size) in rev-vdW-DF2, 0.50 (55%) in r²SCAN+rVV10, 0.35 (39%) in optB88-vdW and 0.16 (18%) in RPBE. On average rev-vdW-DF2 put the 7 from the gas 0.56 eV (77%) too low, the 5 splittings on the surface 0.29 eV (31%) too low and the 3 recombinations 0.28 eV (22%) too high. In rev-vdW-DF2, 29 differences between them of over 0.2 eV (0.87 on average) were 58% off, and 86% had the right sign. So rev-vdW-DF2 missed our pass mark (0.2 eV and 25%, with differences under 50% off and 85% right in sign). RPBE met it. Trends between faces are barely tested. No measured case had a halogen, a precursor or a large ligand, or was on Mo or a silicide.", "Against 9 binding energies of H, O and small molecules on Ru, Rh and Ir, derived from measurements, the mean absolute error was 0.33 eV (29% of the mean size) in rev-vdW-DF2, 0.49 (43%) in r²SCAN+rVV10, 0.33 (29%) in optB88-vdW and 0.29 (25%) in RPBE. In rev-vdW-DF2, all of them were too strong. RPBE's error is mostly that of NH₃ and two alkanes, which it binds too weakly or not at all. In rev-vdW-DF2, 7 differences between them of over 0.2 eV (0.61 on average) were 25% off, and 100% had the right sign. So rev-vdW-DF2 missed our pass mark (0.2 eV and 25%, with differences under 50% off and 85% right in sign). Trends between faces are barely tested. No measured case had a halogen, a precursor or a large ligand, or was on Mo or a compound."], "this_network": {"fragments": 125, "steps": {"with a saddle": 197, "with an estimated top": 3}, "layers": 21}, "how_steps_are_given": "Each functional's list is the reaction energy and the barrier (electronic, in eV), and log10 of the rate constant per second at 200, 300 and 400 °C. All are for the bare face, and count from reactants that lie apart, so crowding changes them. A rate is the constant times each reactant's coverage, and a landing's is for one site at its dose's pressure. The bonds and the prefactor are rev-vdW-DF2's, and the prefactor goes with the electronic barrier at 300 °C. The lists of fastest steps rank only scissions, chosen transfers and desorption, and not additions or most other reverse steps, which may be faster.", "cycle": {"simulation": "rev-vdW-DF2's at 400 °C", "outcome": "no growth of HfSi, with solid SiC favoured", "route": "A closed route for one unit of film, which doesn't run at any useful rate. It's pieced together from the commonest steps in any of that simulation's cycles, with a preference for taking up a co-reactant and for ordinary by-products.", "net": {"reaction": "Hf(CH3O)(MeCp)2(CH3)(g) + SiH3N(CH3)2(g) → HfSi(s) + 2 cyclo[C(CH2)CHCHCHCH](g) + CH3NCH2(g) + HCHO(g) + 3 H2(g) + CH4(g)", "electronic energy, and free energy at 200, 300 and 400 °C with each gas at 1 bar, in eV": {"rev-vdW-DF2": [6.39, 1.85, 1.05, 0.25], "r²SCAN+rVV10": [7.19, 2.64, 1.84, 1.04], "optB88-vdW": [6.6, 2.06, 1.26, 0.46], "RPBE": [5.18, 0.64, -0.16, -0.96]}, "agreement": "The functionals disagree on the sign at 300 °C, where they differ by up to 2.00 eV, or 186% of its mean size."}, "doses": [{"dose": "Hf(CH3O)(MeCp)2(CH3)", "sum": "Hf(CH3O)(MeCp)2(CH3)(g) + Si* → HfSi(s) + 2 cyclo[C(CH2)CHCHCHCH](g) + HCHO(g) + H2(g) + CH4(g)", "steps": [{"step": "Hf(CH3O)(MeCp)2(CH3)(g) → Hf(CH3O)(MeCp)2(CH3)*", "rev-vdW-DF2": [-1.9, 0.0, 3.6, 3.6, 3.5], "r²SCAN+rVV10": [-2.08, 0.0, 3.6, 3.6, 3.5], "optB88-vdW": [-2.05, 0.0, 3.6, 3.6, 3.5], "RPBE": [0.29, 0.29, -8.7, -8.0, -7.4]}, {"step": "Hf(CH3O)(MeCp)2(CH3)* → Hf(CH3O)(MeCp)(CH3)* + (MeCp)*", "note": "Its top is the highest of several saddles.", "rev-vdW-DF2": [-1.18, 0.99, 5.1, 6.8, 7.9], "r²SCAN+rVV10": [-1.12, 1.06, 4.3, 6.1, 7.4], "optB88-vdW": [-1.06, 0.94, 5.5, 7.1, 8.3], "RPBE": [-1.05, 1.01, 4.9, 6.6, 7.8], "bonds_at_the_saddle": "Hf–C 3.22 Å", "log10_prefactor": 15.5}, {"step": "Hf(CH3O)(MeCp)(CH3)* → Hf(CH3O)(MeCp)* + CH3*", "rev-vdW-DF2": [0.54, 0.9, 3.5, 5.1, 6.3], "r²SCAN+rVV10": [0.62, 1.02, 2.2, 4.1, 5.4], "optB88-vdW": [0.64, 0.94, 3.1, 4.8, 6.0], "RPBE": [0.54, 0.98, 2.6, 4.4, 5.7], "bonds_at_the_saddle": "Hf–C 3.27 Å", "log10_prefactor": 13.1}, {"step": "Hf(CH3O)(MeCp)* → Hf(MeCp)* + CH3O*", "rev-vdW-DF2": [1.05, 1.7, -4.9, -1.7, 0.6], "r²SCAN+rVV10": [1.22, 1.9, -6.9, -3.4, -0.9], "optB88-vdW": [1.05, 1.68, -4.6, -1.4, 0.8], "RPBE": [0.77, 1.55, -3.2, -0.3, 1.7], "bonds_at_the_saddle": "Hf–O 4.12 Å", "log10_prefactor": 13.3}, {"step": "Hf(MeCp)* → Hf(cyclo[C(CH2)CHCHCHCH])* + H*", "rev-vdW-DF2": [0.05, 0.71, 6.0, 7.0, 7.8], "r²SCAN+rVV10": [-0.01, 0.73, 5.8, 6.9, 7.6], "optB88-vdW": [0.08, 0.77, 5.4, 6.5, 7.4], "RPBE": [0.21, 0.97, 3.2, 4.7, 5.8], "bonds_at_the_saddle": "C–H 1.64 Å", "log10_prefactor": 13.3}, {"step": "Hf(cyclo[C(CH2)CHCHCHCH])* → Hf* + cyclo[C(CH2)CHCHCHCH]*", "rev-vdW-DF2": [1.7, 2.76, -16.0, -11.0, -7.4], "r²SCAN+rVV10": [2.1, 3.17, -20.4, -14.5, -10.4], "optB88-vdW": [1.71, 2.7, -15.4, -10.4, -6.9], "RPBE": [2.04, 3.02, -18.8, -13.2, -9.3], "bonds_at_the_saddle": "Hf–C 3.55 Å", "log10_prefactor": 13.3}, {"step": "(MeCp)* → cyclo[C(CH2)CHCHCHCH]* + H*", "rev-vdW-DF2": [0.27, 1.03, 2.9, 4.5, 5.7], "r²SCAN+rVV10": [0.28, 1.1, 2.1, 3.9, 5.1], "optB88-vdW": [0.34, 1.11, 2.0, 3.8, 5.1], "RPBE": [0.5, 1.3, 0.0, 2.2, 3.7], "bonds_at_the_saddle": "C–H 1.70 Å", "log10_prefactor": 13.6}, {"step": "cyclo[C(CH2)CHCHCHCH]* → cyclo[C(CH2)CHCHCHCH](g)", "times": "2", "rev-vdW-DF2": [2.49, 2.49, -7.2, -2.7, 0.4], "r²SCAN+rVV10": [2.63, 2.63, -8.7, -4.0, -0.7], "optB88-vdW": [2.45, 2.45, -6.8, -2.4, 0.7], "RPBE": [1.21, 1.21, 6.4, 8.5, 10.0], "log10_prefactor": 19.2}, {"step": "CH3O* → HCHO* + H*", "rev-vdW-DF2": [0.56, 1.4, -1.4, 0.8, 2.5], "r²SCAN+rVV10": [0.54, 1.48, -2.3, 0.1, 1.9], "optB88-vdW": [0.67, 1.49, -2.4, 0.0, 1.8], "RPBE": [0.94, 1.83, -6.1, -3.0, -0.8], "bonds_at_the_saddle": "C–H 1.71 Å", "log10_prefactor": 13.1}, {"step": "HCHO* → HCHO(g)", "rev-vdW-DF2": [1.9, 1.9, -2.4, 1.0, 3.3], "r²SCAN+rVV10": [2.08, 2.08, -4.3, -0.6, 2.0], "optB88-vdW": [1.89, 1.89, -2.3, 1.1, 3.4], "RPBE": [1.2, 1.2, 5.1, 7.2, 8.6], "log10_prefactor": 17.7}, {"step": "CH3* + H* → CH4*", "rev-vdW-DF2": [-0.56, 0.55, 8.2, 9.2, 10.0], "r²SCAN+rVV10": [-0.59, 8.0, 9.0, 9.8], "optB88-vdW": [-0.64, 0.49, 8.8, 9.7, 10.4], "RPBE": [-0.9, 0.29, 10.9, 11.5, 11.9], "bonds_at_the_saddle": "C–H 1.72 Å", "log10_prefactor": 14.1}, {"step": "CH4* → CH4(g)", "rev-vdW-DF2": [0.3, 0.3, 11.5, 11.9, 12.1], "r²SCAN+rVV10": [0.36, 0.36, 10.8, 11.3, 11.6], "optB88-vdW": [0.32, 0.32, 11.3, 11.7, 12.0], "RPBE": [-0.07, 0.0, 13.0, 13.1, 13.1], "log10_prefactor": 14.5}, {"step": "2 H* → H2*", "rev-vdW-DF2": [0.09, 0.67, 6.5, 7.7, 8.6], "r²SCAN+rVV10": [0.1, 0.71, 6.1, 7.4, 8.3], "optB88-vdW": [0.05, 0.66, 6.6, 7.8, 8.6], "RPBE": [-0.03, 0.62, 7.1, 8.2, 9.0], "bonds_at_the_saddle": "H–H 1.29 Å", "log10_prefactor": 13.6}, {"step": "H2* → H2(g)", "rev-vdW-DF2": [0.38, 0.38, 11.0, 11.6, 11.9], "r²SCAN+rVV10": [0.44, 0.44, 10.4, 11.1, 11.5], "optB88-vdW": [0.37, 0.37, 11.2, 11.7, 12.1], "RPBE": [0.18, 0.18, 13.0, 13.1, 13.1], "log10_prefactor": 14.9}, {"step": "Hf* → Hf(s)", "reaction_energy_eV": {"rev-vdW-DF2": -1.46, "r²SCAN+rVV10": -1.71, "optB88-vdW": -1.49, "RPBE": -1.51}}, {"step": "Hf(s) + Si* → HfSi(s)", "reaction_energy_eV": {"rev-vdW-DF2": -1.74, "r²SCAN+rVV10": -1.95, "optB88-vdW": -1.7, "RPBE": -1.73}}]}, {"dose": "SiH3N(CH3)2", "sum": "SiH3N(CH3)2(g) → CH3NCH2(g) + 2 H2(g) + Si*", "steps": [{"step": "SiH3N(CH3)2(g) → SiH3N(CH3)2*", "rev-vdW-DF2": [-1.79, 0.0, 5.0, 4.9, 4.9], "r²SCAN+rVV10": [-1.91, 0.0, 5.0, 4.9, 4.9], "optB88-vdW": [-1.76, 0.0, 5.0, 4.9, 4.9], "RPBE": [-0.61, 0.0, 5.0, 4.1, 3.5]}, {"step": "SiH3N(CH3)2* → SiH2N(CH3)2* + H*", "rev-vdW-DF2": [-0.23, 0.1, 12.8, 12.9, 12.9], "r²SCAN+rVV10": [-0.25, 0.13, 12.4, 12.6, 12.7], "optB88-vdW": [-0.17, 0.12, 12.6, 12.7, 12.8], "RPBE": [-0.15, 0.12, 12.6, 12.7, 12.8], "bonds_at_the_saddle": "Si–H 2.04 Å", "log10_prefactor": 13.8}, {"step": "SiH2N(CH3)2* → SiHN(CH3)2* + H*", "rev-vdW-DF2": [0.05, 0.29, 10.9, 11.3, 11.6], "r²SCAN+rVV10": [0.11, 0.35, 10.2, 10.8, 11.2], "optB88-vdW": [0.06, 0.32, 10.5, 11.0, 11.4], "RPBE": [0.08, 0.3, 10.7, 11.2, 11.5], "bonds_at_the_saddle": "Si–H 2.07 Å", "log10_prefactor": 13.8}, {"step": "SiHN(CH3)2* → SiN(CH3)2* + H*", "rev-vdW-DF2": [0.22, 0.56, 7.8, 8.8, 9.5], "r²SCAN+rVV10": [0.31, 0.68, 6.6, 7.8, 8.6], "optB88-vdW": [0.26, 0.61, 7.4, 8.4, 9.1], "RPBE": [0.33, 0.66, 6.9, 8.0, 8.8], "bonds_at_the_saddle": "Si–H 2.10 Å", "log10_prefactor": 13.7}, {"step": "SiN(CH3)2* → N(CH3)2* + Si*", "rev-vdW-DF2": [0.33, 0.82, 5.3, 6.7, 7.8], "r²SCAN+rVV10": [0.32, 0.93, 4.1, 5.8, 7.0], "optB88-vdW": [0.34, 0.83, 5.1, 6.6, 7.7], "RPBE": [0.1, 0.76, 5.9, 7.2, 8.2], "bonds_at_the_saddle": "N–Si 2.78 Å", "log10_prefactor": 13.9}, {"step": "N(CH3)2* → CH3NCH2* + H*", "rev-vdW-DF2": [0.18, 0.87, 4.3, 5.6, 6.6], "r²SCAN+rVV10": [0.19, 0.95, 3.5, 5.0, 6.0], "optB88-vdW": [0.33, 0.95, 3.4, 4.9, 6.0], "RPBE": [0.66, 1.19, 0.9, 2.8, 4.2], "bonds_at_the_saddle": "C–H 1.74 Å", "log10_prefactor": 13.3}, {"step": "CH3NCH2* → CH3NCH2(g)", "rev-vdW-DF2": [1.7, 1.7, 0.5, 3.5, 5.6], "r²SCAN+rVV10": [1.79, 1.79, -0.5, 2.7, 4.9], "optB88-vdW": [1.64, 1.64, 1.0, 4.0, 6.0], "RPBE": [0.64, 0.64, 11.8, 12.8, 13.1], "log10_prefactor": 18.4}, {"step": "2 H* → H2*", "times": "2", "values": "as above"}, {"step": "H2* → H2(g)", "times": "2", "values": "as above"}]}]}, "competing_reactions": {"fastest_steps_of_each_reactant_and_ligand": {"Hf(CH3O)(MeCp)2(CH3)*": [{"step": "Hf(CH3O)(MeCp)2(CH3)* → Hf(MeCp)2(CH3)* + CH3O*", "note": "Its top is the highest of several saddles.", "rev-vdW-DF2": [-0.1, 0.37, 8.8, 9.4, 9.9], "r²SCAN+rVV10": [0.01, 0.38, 8.6, 9.3, 9.7], "optB88-vdW": [0.05, 0.38, 8.6, 9.3, 9.8], "RPBE": [0.04, 0.44, 7.9, 8.7, 9.3], "bonds_at_the_saddle": "Hf–O 3.04 Å", "log10_prefactor": 12.6}, {"step": "Hf(CH3O)(MeCp)2(CH3)* → Hf(CH3O)(MeCp)2* + CH3*", "rev-vdW-DF2": [-0.28, 0.63, 6.4, 7.6, 8.4], "r²SCAN+rVV10": [-0.27, 0.65, 6.3, 7.5, 8.3], "optB88-vdW": [-0.16, 0.63, 6.5, 7.6, 8.5], "RPBE": [-0.06, 0.69, 5.8, 7.1, 8.0], "bonds_at_the_saddle": "Hf–C 2.87 Å", "log10_prefactor": 13.2}, {"step": "Hf(CH3O)(MeCp)2(CH3)* → Hf(CH3O)(MeCp)(CH3)* + (MeCp)*", "values": "as above"}, {"step": "Hf(CH3O)(MeCp)2(CH3)* → Hf(CH3O)(MeCp)2(CH3)(g)", "rev-vdW-DF2": [1.9, 1.9, 2.0, 5.3, 7.7], "r²SCAN+rVV10": [2.08, 2.08, 0.1, 3.8, 6.3], "optB88-vdW": [2.05, 2.05, 0.4, 4.1, 6.6], "RPBE": [-0.29, 0.0, 13.0, 13.1, 13.1], "log10_prefactor": 22.1}], "SiH3N(CH3)2*": [{"step": "SiH3N(CH3)2* → SiH2N(CH3)2* + H*", "values": "as above"}, {"step": "SiH3N(CH3)2* → N(CH3)2* + SiH3*", "rev-vdW-DF2": [0.16, 7.3, 8.3, 9.0], "r²SCAN+rVV10": [0.2, 0.63, 6.7, 7.8, 8.6], "optB88-vdW": [0.16, 0.63, 6.7, 7.8, 8.5], "RPBE": [-0.01, 0.65, 6.5, 7.6, 8.4], "bonds_at_the_saddle": "N–Si 2.40 Å", "log10_prefactor": 13.3}, {"step": "SiH3N(CH3)2* → SiH3N(CH3)2(g)", "rev-vdW-DF2": [1.79, 1.79, 0.3, 3.4, 5.7], "r²SCAN+rVV10": [1.91, 1.91, -0.9, 2.5, 4.8], "optB88-vdW": [1.76, 1.76, 0.6, 3.7, 5.9], "RPBE": [0.61, 0.61, 12.9, 13.1, 13.1], "log10_prefactor": 19.2}], "CH3*": [{"step": "CH3* → CH2* + H*", "rev-vdW-DF2": [-0.16, 0.82, 5.8, 7.1, 8.0], "r²SCAN+rVV10": [-0.17, 0.91, 4.8, 6.3, 7.3], "optB88-vdW": [-0.16, 0.85, 5.5, 6.8, 7.8], "RPBE": [-0.04, 0.89, 5.0, 6.4, 7.4], "bonds_at_the_saddle": "C–H 1.71 Å", "log10_prefactor": 14.3}, {"step": "CH3* → CH3(g)", "rev-vdW-DF2": [1.97, 1.97, -3.1, 0.3, 2.7], "r²SCAN+rVV10": [1.85, 1.85, -1.8, 1.4, 3.6], "optB88-vdW": [1.88, 1.88, -2.2, 1.1, 3.4], "RPBE": [1.33, 1.33, 3.6, 5.9, 7.5], "log10_prefactor": 17.6}], "(MeCp)*": [{"step": "(MeCp)* → cyclo[C(CH2)CHCHCHCH]* + H*", "values": "as above"}], "CH3O*": [{"step": "CH3O* → CH3* + O*", "rev-vdW-DF2": [-0.91, 1.31, -0.5, 1.8, 3.5], "r²SCAN+rVV10": [-1.04, 1.29, -0.2, 2.1, 3.7], "optB88-vdW": [-0.85, 1.32, -0.5, 1.8, 3.4], "RPBE": [-0.4, 1.66, -4.2, -1.2, 0.9], "bonds_at_the_saddle": "C–O 1.96 Å", "log10_prefactor": 13.4}, {"step": "CH3O* → HCHO* + H*", "values": "as above"}]}, "the_precursor_alone": {"about": "One dose and purge of the precursor on the clean face at 400 °C, in rev-vdW-DF2's simulation.", "gases_given_off_less_taken_up_per_nm2": {"H2(g)": 5.7, "Hf(CH3O)(MeCp)2(CH3)(g)": -1.1, "CO(g)": 0.28, "CH4(g)": 0.14, "cyclo[C(CH2)CHCHCHCH](g)": 0.015}, "left_on_each_nm2": {"Hf(cyclo[C(CH2)CHCHCHCH])*": 1.1, "CCHC*": 1.1, "O*": 0.79, "CHCHCCHC*": 0.5, "C2*": 0.43, "CCHCC*": 0.35}, "one_of_its_routes": "Hf(CH3O)(MeCp)2(CH3)(g) → Hf(cyclo[C(CH2)CHCHCHCH])* + CHCHCCHC* + 2/3 CCHC* + 31/6 H2(g) + 1/2 C2* + O*", "steps": [{"step": "Hf(CH3O)(MeCp)2(CH3)(g) → Hf(CH3O)(MeCp)2(CH3)*", "values": "as above"}, {"step": "Hf(CH3O)(MeCp)2(CH3)* → Hf(MeCp)2(CH3)* + CH3O*", "values": "as above"}, {"step": "Hf(MeCp)2(CH3)* → Hf(MeCp)(CH3)* + (MeCp)*", "rev-vdW-DF2": [-0.48, 0.35, 9.2, 9.8, 10.3], "r²SCAN+rVV10": [-0.41, 0.37, 9.0, 9.7, 10.2], "optB88-vdW": [-0.46, 0.31, 9.6, 10.2, 10.6], "RPBE": [-0.84, 0.3, 9.8, 10.3, 10.7], "bonds_at_the_saddle": "Hf–C 2.85 Å", "log10_prefactor": 12.9}, {"step": "(MeCp)* → cyclo[C(CH2)CHCHCHCH]* + H*", "values": "as above"}, {"step": "cyclo[C(CH2)CHCHCHCH]* → cyclo[C(CH)CHCHCHCH]* + H*", "rev-vdW-DF2": [0.43, 1.11, 2.5, 4.4, 5.6], "r²SCAN+rVV10": [0.44, 1.18, 1.8, 3.7, 5.1], "optB88-vdW": [0.49, 1.2, 1.6, 3.6, 5.0], "RPBE": [0.7, 1.33, 0.2, 2.4, 4.0], "bonds_at_the_saddle": "C–H 1.60 Å", "log10_prefactor": 14.1}, {"step": "cyclo[C(CH)CHCHCHCH]* → cyclo[C(C)CHCHCHCH]* + H*", "rev-vdW-DF2": [0.24, 0.8, 5.8, 7.0, 8.0], "r²SCAN+rVV10": [0.26, 0.87, 5.0, 6.4, 7.4], "optB88-vdW": [0.23, 0.83, 5.5, 6.8, 7.8], "RPBE": [0.3, 0.86, 5.2, 6.6, 7.6], "bonds_at_the_saddle": "C–H 1.67 Å", "log10_prefactor": 14.1}, {"step": "cyclo[C(C)CHCHCHCH]* → CHCHC(C)CHCH*", "rev-vdW-DF2": [0.5, 1.36, 0.1, 2.4, 4.0], "r²SCAN+rVV10": [0.45, 1.39, -0.2, 2.1, 3.8], "optB88-vdW": [1.47, -1.0, 1.4, 3.2], "RPBE": [0.75, 1.65, -2.9, -0.1, 1.9], "bonds_at_the_saddle": "C–C 2.21 Å", "log10_prefactor": 14.3}, {"step": "CHCHC(C)CHCH* → CHCHCCHCH* + C*", "rev-vdW-DF2": [0.15, 0.8, 4.9, 6.3, 7.4], "r²SCAN+rVV10": [0.25, 0.93, 3.5, 5.2, 6.4], "optB88-vdW": [0.07, 0.76, 5.3, 6.7, 7.7], "RPBE": [0.37, 0.92, 3.6, 5.3, 6.5], "bonds_at_the_saddle": "C–C 1.84 Å", "log10_prefactor": 13.4}, {"step": "CHCHCCHCH* → CHCHCCHC* + H*", "rev-vdW-DF2": [0.15, 0.97, 3.9, 5.5, 6.7], "r²SCAN+rVV10": [0.18, 1.02, 3.4, 5.1, 6.3], "optB88-vdW": [0.18, 1.04, 3.3, 5.0, 6.2], "RPBE": [0.18, 1.05, 3.1, 4.8, 6.0], "bonds_at_the_saddle": "C–H 1.68 Å", "log10_prefactor": 14.1}, {"step": "2 C* → C2*", "times": "1/2", "rev-vdW-DF2": [-0.84, 0.83, 4.7, 6.2, 7.3], "r²SCAN+rVV10": [-1.08, 0.84, 4.5, 6.1, 7.2], "optB88-vdW": [-0.7, 0.85, 4.5, 6.1, 7.1], "RPBE": [-1.08, 0.67, 6.4, 7.6, 8.4], "bonds_at_the_saddle": "C–C 2.42 Å", "log10_prefactor": 13.5}, {"step": "Hf(MeCp)(CH3)* + CH3O* → Hf(CH3O)(MeCp)(CH3)*", "rev-vdW-DF2": [-0.6, 0.68, 4.4, 5.7, 6.5], "r²SCAN+rVV10": [-0.71, 0.7, 4.2, 5.4, 6.3], "optB88-vdW": [-0.64, 0.68, 4.4, 5.6, 6.5], "RPBE": [-0.25, 1.09, 0.1, 2.0, 3.4], "bonds_at_the_saddle": "Hf–O 3.09 Å", "log10_prefactor": 11.6}, {"step": "Hf(CH3O)(MeCp)(CH3)* → Hf(CH3O)(MeCp)* + CH3*", "values": "as above"}, {"step": "Hf(CH3O)(MeCp)* → Hf(MeCp)* + CH3O*", "values": "as above"}, {"step": "Hf(MeCp)* → Hf(cyclo[C(CH2)CHCHCHCH])* + H*", "values": "as above"}, {"step": "CH3O* → CH3* + O*", "values": "as above"}, {"step": "CH3* → CH2* + H*", "times": "2", "values": "as above"}, {"step": "CH2* → CH* + H*", "times": "2", "rev-vdW-DF2": [0.26, 0.97, 3.9, 5.5, 6.6], "r²SCAN+rVV10": [0.28, 1.06, 2.9, 4.7, 6.0], "optB88-vdW": [0.25, 1.0, 3.5, 5.2, 6.4], "RPBE": [0.31, 0.99, 3.6, 5.3, 6.5], "bonds_at_the_saddle": "C–H 1.73 Å", "log10_prefactor": 14.0}, {"step": "2 CH* → C2H2*", "times": "2/3", "rev-vdW-DF2": [-0.03, 1.25, -0.3, 2.0, 3.6], "r²SCAN+rVV10": [0.04, 1.36, -1.5, 1.1, 2.8], "optB88-vdW": [0.06, 1.3, -0.9, 1.5, 3.2], "RPBE": [0.01, 1.3, -0.9, 1.6, 3.3], "bonds_at_the_saddle": "C–C 2.31 Å", "log10_prefactor": 13.0}, {"step": "C2H2* → CHC* + H*", "times": "2/3", "rev-vdW-DF2": [0.55, 1.28, 1.8, 3.9, 5.4], "r²SCAN+rVV10": [0.55, 1.44, 0.1, 2.5, 4.2], "optB88-vdW": [0.54, 1.22, 2.5, 4.5, 5.9], "RPBE": [0.58, 1.33, 1.2, 3.4, 5.0], "bonds_at_the_saddle": "C–H 2.06 Å", "log10_prefactor": 15.2}, {"step": "CHC* + CH* → CHCHC*", "times": "2/3", "rev-vdW-DF2": [-0.7, 0.97, 2.8, 4.6, 5.9], "r²SCAN+rVV10": [-0.64, 1.12, 1.2, 3.3, 4.8], "optB88-vdW": [-0.69, 0.97, 2.8, 4.6, 5.9], "RPBE": [-0.67, 0.95, 3.0, 4.8, 6.1], "bonds_at_the_saddle": "C–C 2.09 Å", "log10_prefactor": 13.2}, {"step": "CHCHC* → CCHC* + H*", "times": "2/3", "rev-vdW-DF2": [0.61, 1.24, 1.4, 3.4, 4.9], "r²SCAN+rVV10": [0.67, 1.32, 0.6, 2.8, 4.4], "optB88-vdW": [0.61, 1.28, 0.9, 3.1, 4.6], "RPBE": [0.65, 1.25, 1.3, 3.4, 4.9], "bonds_at_the_saddle": "C–H 1.62 Å", "log10_prefactor": 14.4}, {"step": "2 H* → H2*", "times": "31/6", "values": "as above"}, {"step": "H2* → H2(g)", "times": "31/6", "values": "as above"}]}, "by_thermodynamics": {"about": "Each reactant's most favourable overall reaction by itself or with the film, whatever its rate, among the calculated solids and this network's gases, by rev-vdW-DF2's free energy at 300 °C.", "Hf(CH3O)(MeCp)2(CH3)": {"reaction": "27 HfSi(s) + Hf(CH3O)(MeCp)2(CH3)(g) → 27/2 HfSi2(s) + 1/2 HfO2(s) + 14 HfC(s) + 10 H2(g)", "electronic energy, and free energy at 200, 300 and 400 °C with each gas at 1 bar, in eV": {"rev-vdW-DF2": [-8.3, -15.6, -16.57, -17.59], "r²SCAN+rVV10": [-7.45, -14.75, -15.72, -16.74], "optB88-vdW": [-9.36, -16.67, -17.63, -18.65], "RPBE": [-2.41, -9.72, -10.68, -11.7]}, "agreement": "The functionals agree on the sign at 300 °C, where they differ by up to 6.95 eV, or 46% of its mean size."}, "SiH3N(CH3)2": {"reaction": "7 HfSi(s) + SiH3N(CH3)2(g) → 4 HfSi2(s) + 2 HfC(s) + HfN(s) + 9/2 H2(g)", "electronic energy, and free energy at 200, 300 and 400 °C with each gas at 1 bar, in eV": {"rev-vdW-DF2": [-2.28, -4.82, -5.18, -5.56], "r²SCAN+rVV10": [-1.86, -4.4, -4.76, -5.14], "optB88-vdW": [-2.41, -4.95, -5.31, -5.69], "RPBE": [-0.63, -3.18, -3.54, -3.92]}, "agreement": "The functionals agree on the sign at 300 °C, where they differ by up to 1.77 eV, or 38% of its mean size."}}, "decomposition_in_the_gas": {"method": "Single points in Gaussian bases in our DFT code, on PBE0-D3(BJ) structures, for the single steps that a search with the learned potential OrbMol-v2 found likeliest. Saddles have transition-state theory's rates, and bonds that break without one a ceiling, from rejoining at every collision. The rates are for 10 Pa of the vapour in 100 Pa of N2, and are forward ones alone, so less is lost where the products rejoin. Surfaces, chains and routes of several steps aren't counted, and can be far faster. Against 5 measured rates of silanes' and aluminium alkyls' eliminations at high pressure, the rates were off by a mean factor of 18.1 in ωB97M-V, 19.8 in PBE0-D3(BJ) and 86.0 in r²SCAN-D4. As free-energy barriers, in ωB97M-V, 8 differences between them of over 0.2 eV (0.68 on average) were 29% off, and 100% had the right sign. So ωB97M-V missed our pass mark (tenfold, with differences under 50% off and 85% right in sign). No transition metal's rate was checked, nor the slowing at low pressure. These rates aren't in the simulation.", "Hf(CH3O)(MeCp)2(CH3)": {"fastest_at_400_°C": "Hf(CH3O)(MeCp)2(CH3) → Hf(HCHO)(MeCp)2 + CH4", "log10 of the calculated channels' forward rate per second at 200, 300 and 400 °C": {"ωB97M-V": [-6.5, -3.2, -0.9], "PBE0-D3(BJ)": [-4.5, -1.6, 0.5], "r²SCAN-D4": [-4.0, -1.2, 0.8], "ωB97M(2)": [-5.5, -2.4, -0.2]}}, "SiH3N(CH3)2": {"fastest_at_400_°C": "SiH3N(CH3)2 → SiHN(CH3)2 + H2", "log10 of the calculated channels' forward rate per second at 200, 300 and 400 °C": {"ωB97M-V": [-14.8, -9.8, -6.3], "PBE0-D3(BJ)": [-13.4, -8.7, -5.3], "r²SCAN-D4": [-12.9, -8.3, -4.9], "ωB97M(2)": [-15.8, -10.6, -7.0], "CCSD(T)": [-15.0, -10.0, -6.5]}}}}, "simulated_growth": {"about": "Simulated every 25 °C. Growth is the metal's atoms a nm² in the last cycle, and counts from 0.15. It's unlimited, as in chemical vapour deposition, if it's over 30 or if a dose of the precursor by itself still deposits over a quarter as much after 200 to 1,900 s of it, on the shared steps, which lack any traps or routes that this cycle's add. That deposit may then still be changing, by tenfold or more. What one reactant deposits otherwise is named at about that share, and etching is a net loss of the metal. Such rates assume an endless supply of gas. Self-limited growth needn't be saturated, since the cycle may clear the residues that stop a reactant by itself. A window is where growth is self-limited, the metal's share of the deposit is within 9 at.% of the film's, the precursor doesn't go on depositing with its residues, and no foreign solid is named. One is named only if it's favoured at the end of every dose (in unlimited growth, of the precursor's), among the elements and the incomplete set of compounds, nearly all binary, that were calculated. The face also has to hold over one atom a nm² of each of its foreign elements, even if only in whole ligands, so a solid may be favoured within a window too. Of several, the one that gains most for each of its atoms is named, though another may be more stable. All four functionals put every checked deposition from a halide, a carbonyl or RuO4 too far uphill, by about half of its enthalpy's mean size, so a lack of growth, or etching, may be false even where they agree.", "doubt": "The precursor's carbon has no sink in the model's main runs, so any that stays shuts the face, and limits the growth by assumption. A lack of deposition by the precursor alone, or a window's upper end, is therefore no sign that it's stable. In the other limit, if its carbon can also become graphite with no barrier, which may be too easy, the precursor alone first goes on depositing at 650 °C in rev-vdW-DF2. Only bare C atoms and chains become graphite, so any other fragments can jam the face, and delay that by over 100 K.", "rev-vdW-DF2": {"outcomes": {"50 °C": "no growth of HfSi, with solid C favoured", "75 to 650 °C": "no growth of HfSi, with solid SiC favoured"}, "°C": [100, 150, 200, 250, 300, 350, 400], "Hf in a cycle": [0, 0, 0, 0, 0, 0, 0], "Si in a cycle": [0, 0, 0, 0, 0, 0, 0], "Hf from the precursor alone, with no sink for its carbon": [0, 0, 0, 0, 0, 0, 0], "Hf from the precursor alone, if its residues can form solids, and its carbon graphite, with no barrier": [0, 0, 0, 0, 0, 0, 0], "C left in broken ligands by its first dose": [5.8, 6.2, 7.4, 7.6, 8.4, 13, 14], "at_400_°C_where_the_cycles_give_no_growth": {"left_on_each_nm2": {"Si*": 15, "C2*": 1.4, "Hf(cyclo[C(CH2)CHCHCHCH])*": 1.1, "O*": 0.8}, "most_limiting_step": "The face is still slowly filling with O, of which the doses remove less than they bring."}}, "r²SCAN+rVV10": {"outcomes": {"50 to 650 °C": "no growth of HfSi, with solid SiC favoured"}, "°C": [100, 150, 200, 250, 300, 350, 400], "Hf in a cycle": [0, 0, 0, 0, 0, 0, 0], "Si in a cycle": [0, 0, 0, 0, 0, 0, 0], "Hf from the precursor alone, with no sink for its carbon": [0, 0, 0, 0, 0, 0, 0], "Hf from the precursor alone, if its residues can form solids, and its carbon graphite, with no barrier": [0, 0, 0, 0, 0, 0, 0], "C left in broken ligands by its first dose": [4.0, 6.2, 6.4, 7.4, 7.5, 7.8, 11], "at_400_°C_where_the_cycles_give_no_growth": {"left_on_each_nm2": {"Si*": 15, "CCHC*": 1.2, "Hf(cyclo[C(CH2)CHCHCHCH])*": 1.1, "O*": 1.0}}}, "optB88-vdW": {"outcomes": {"50 °C": "no growth of HfSi, with solid SiC favoured", "75 to 100 °C": "no growth of HfSi, with solid Si3N4 favoured", "125 to 650 °C": "no growth of HfSi, with solid SiC favoured"}, "°C": [100, 150, 200, 250, 300, 350, 400], "Hf in a cycle": [0, 0, 0, 0, 0, 0, 0], "Si in a cycle": [0, 0, 0, 0, 0, 0, 0], "Hf from the precursor alone, with no sink for its carbon": [0, 0, 0, 0, 0, 0, 0], "Hf from the precursor alone, if its residues can form solids, and its carbon graphite, with no barrier": [0, 0, 0, 0, 0, 0, 0], "C left in broken ligands by its first dose": [2.7, 4.1, 4.5, 5.8, 7.5, 12, 15], "at_400_°C_where_the_cycles_give_no_growth": {"left_on_each_nm2": {"Si*": 15, "C2*": 1.5, "Hf(cyclo[C(CH2)CHCHCHCH])*": 1.1, "O*": 1.1}, "most_limiting_step": "Hf(cyclo[C(CH2)CHCHCHCH])* → Hf* + cyclo[C(CH2)CHCHCHCH]*, in the dose and purge of SiH3N(CH3)2. Its barrier on the bare face is 2.70 eV. Made ten times faster both ways, it raises the growth a few cycles later from 3e-06 to 2.9e-05, the most of 32 tried that pile up no residue. Over the last 20 of 200 more cycles the mean growth is 2.9e-05 with that haste, and 3e-06 without. It makes a bare adatom, which real growth may not need."}}, "RPBE": {"outcomes": {"50 °C": "no growth of HfSi, with solid SiC favoured", "75 to 650 °C": "no growth of HfSi"}, "°C": [100, 150, 200, 250, 300, 350, 400], "Hf in a cycle": [0, 0, 0, 0, 0, 0, 0], "Si in a cycle": [0, 0, 0, 0, 0, 0, 0], "Hf from the precursor alone, with no sink for its carbon": [0, 0, 0, 0, 0, 0, 0], "Hf from the precursor alone, if its residues can form solids, and its carbon graphite, with no barrier": [0, 0, 0, 0, 0, 0, 0], "C left in broken ligands by its first dose": [0, 0, 0, 0, 0, 0, 0], "at_400_°C_where_the_cycles_give_no_growth": {"left_on_each_nm2": {"Si*": 15}}}, "rev-vdW-DF2, if every adsorbate crowds every other": {"50 to 75 °C": "no growth of HfSi", "100 °C": "no growth of HfSi, with solid C favoured", "125 to 200 °C": "no growth of HfSi, with solid SiC favoured", "225 to 450 °C": "no growth of HfSi, with solid C favoured", "475 to 550 °C": "no growth of HfSi, with solid SiC favoured", "575 to 650 °C": "no growth of HfSi"}}, "one_simulated_cycle": {"about": "Cycle 100 of rev-vdW-DF2's simulation at 400 °C, on each nm². Only the largest amounts are given.", "doses": [{"dose": "Hf(CH3O)(MeCp)2(CH3)", "gases_given_off_less_taken_up": {}, "left_after_its_purge": {"Si*": 15, "C2*": 1.4, "Hf(cyclo[C(CH2)CHCHCHCH])*": 1.1, "O*": 0.8, "CCHC*": 0.78, "CCHCC*": 0.65}, "change_in_solids": {}}, {"dose": "SiH3N(CH3)2", "gases_given_off_less_taken_up": {}, "left_after_its_purge": {"Si*": 15, "C2*": 1.4, "Hf(cyclo[C(CH2)CHCHCHCH])*": 1.1, "O*": 0.8, "CCHC*": 0.78, "CCHCC*": 0.65}, "change_in_solids": {}}]}, "simulated_window_up_to_400_°C": {"rev-vdW-DF2": "none", "r²SCAN+rVV10": "none", "optB88-vdW": "none", "RPBE": "none", "agreement": "No functional has one.", "rev-vdW-DF2, if every adsorbate crowds every other": "none"}}